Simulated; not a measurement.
{"formula": "K2HgO2", "space_group": "I4/mmm", "property": "shifts of the vibrations at Γ with pressure", "method": {"name": "harmonic modes at Γ, from force constants by perturbation theory in r²SCAN, in cells with 2% less and more volume, with the shape and atoms relaxed", "program": "The DFT code, with our own scripts for the modes and their slopes", "known_error": "In our tests on 14 insulators without moments, half of 62 measured slopes, all under 10 cm⁻¹ per GPa, were met within 0.4, and nine in ten within 1.1."}, "notes": ["A Grüneisen parameter is −d ln ν/d ln V, and a slope is that times the frequency over the bulk modulus, both at zero pressure and 0 K.", "In our tests, two codes' Grüneisen parameters differed by up to 0.15 for lines above 170 cm⁻¹, and mostly by up to 0.4 for those from 90 to 150, and none under 90 was compared. For a line near 90 cm⁻¹ that pressure softens fast, they were −5.9 and −4.4.", "Polar modes are taken at their transverse frequencies.", "The values leave out spin–orbit coupling.", "The remaining notes are on the crystal's structure and ground state.", "The gap in r²SCAN is typically 20 to 30% too narrow, by our tests."], "structure": {"cell": {"a": 3.899, "c": 13.957}, "sites": [["K", "4e", 0, 0, 0.3301], ["Hg", "2a", 0, 0, 0], ["O", "4e", 0, 0, 0.141]], "relaxed_in": "r²SCAN", "starting_structure": "a measured one from the Crystallography Open Database"}, "values": {"highest_mode_slope_cm-1_per_GPa": 6.3, "highest_mode_gruneisen_parameter": 0.32, "least_gruneisen_parameter_of_modes_from_50_cm-1": -0.8, "modes": [{"frequency_cm-1": 81, "symmetry": "Eg", "allowed_in": "Raman", "gruneisen_parameter": -0.8, "slope_cm-1_per_GPa": -2.2, "kinetic_energy_and_motion": "K 61%, O 39%"}, {"frequency_cm-1": 100, "symmetry": "Eu", "allowed_in": "infrared", "gruneisen_parameter": 1.5, "slope_cm-1_per_GPa": 4.7, "kinetic_energy_and_motion": "K 67%, Hg 32%"}, {"frequency_cm-1": 146, "symmetry": "A2u", "allowed_in": "infrared", "gruneisen_parameter": 1.0, "slope_cm-1_per_GPa": 4.7, "kinetic_energy_and_motion": "K 75%, Hg 22%"}, {"frequency_cm-1": 157, "symmetry": "A1g", "allowed_in": "Raman", "gruneisen_parameter": 1.0, "slope_cm-1_per_GPa": 5.0, "kinetic_energy_and_motion": "K 100%"}, {"frequency_cm-1": 180, "symmetry": "Eg", "allowed_in": "Raman", "gruneisen_parameter": 3.4, "slope_cm-1_per_GPa": 19.4, "kinetic_energy_and_motion": "O 61%, K 39%; turns HgO₂ groups"}, {"frequency_cm-1": 236, "symmetry": "Eu", "allowed_in": "infrared", "gruneisen_parameter": 1.63, "slope_cm-1_per_GPa": 12.1, "kinetic_energy_and_motion": "O 88%; bends HgO₂ groups"}, {"frequency_cm-1": 617, "symmetry": "A2u", "allowed_in": "infrared", "gruneisen_parameter": 0.33, "slope_cm-1_per_GPa": 6.3, "kinetic_energy_and_motion": "O 87%; stretches Hg–O antisymmetrically"}, {"frequency_cm-1": 621, "symmetry": "A1g", "allowed_in": "Raman", "gruneisen_parameter": 0.32, "slope_cm-1_per_GPa": 6.3, "kinetic_energy_and_motion": "O 100%; stretches Hg–O symmetrically"}], "bulk_modulus_GPa": 32, "percent_change_of_axes_for_1_percent_of_volume": {"a": 0.45, "c": 0.11}}, "ground_state": {"method": "r²SCAN", "program": "dft", "energy_above_hull_meV_per_atom": 0, "magnetic_order": "none"}, "notes_on_the_results": {"notes": ["A separate calculation of its harmonic spectrum, by frozen waves, found no imaginary mode at its own wavevectors."]}, "run_times": {"this_property": ["r²SCAN relaxation in a fixed cell, 5 runs (5 atoms, 400 k-points): from 8 s (1 step) to 17 s (3 steps) on 4 vCPUs (AMD EPYC), summing to 59 s.", "r²SCAN DFPT Γ-point phonons with their ground state, 3 runs (5 atoms, 147 k-points): 24 s each on 4 vCPUs (Intel Xeon), summing to 72 s.", "Together these used 8.7 vCPU-minutes."]}}